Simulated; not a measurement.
{"formula": "Li7Nb12O24", "space_group": "P-1", "property": "magnetic ground state among collinear orders", "method": {"name": "r²SCAN", "program": "dft", "known_error": "On oxides and halides that come out as metals without a U in our tests, it told rightly whether a magnet has a net moment or is an antiferromagnet in 25 of 44, and gave moments to 32 of 38 that have no magnetic order. Its competing phases and elements may have used any of our builds. Put on one zero, their energies agreed within 0.13 meV per atom in nine of ten, but about one magnetic run in fifty ended in another state."}, "notes": ["The moments are spins alone, and a site's is that within a sphere whose radius is about 0.4 of its atom's shortest bond.", "A label such as Nb1 counts that element's sites, in the structure's order.", "Without a U, r²SCAN can turn an insulating oxide or halide with moments into a metal.", "r²SCAN can give a metal moments that are too large, or that the real one lacks, and can choose the wrong order."], "caution": "Some of these results are doubtful; see the notes after them.", "structure": {"cell": {"a": 5.083, "b": 8.796, "c": 10.859, "alpha": 82.25, "beta": 76.83, "gamma": 90}, "sites": [["Li", "1a", 0, 0, 0], ["Li", "2i", 0.0011, 0.3344, 0.999], ["Li", "2i", 0.2593, 0.0833, 0.4998], ["Li", "2i", 0.2597, 0.4169, 0.4996], ["Nb", "2i", 0.0391, 0.13, 0.2532], ["Nb", "2i", 0.0383, 0.4526, 0.2533], ["Nb", "2i", 0.0446, 0.7908, 0.2528], ["Nb", "2i", 0.4546, 0.708, 0.7521], ["Nb", "2i", 0.4696, 0.0425, 0.7534], ["Nb", "2i", 0.4691, 0.3729, 0.7532], ["O", "2i", 0.142, 0.6009, 0.3717], ["O", "2i", 0.1417, 0.942, 0.3715], ["O", "2i", 0.1603, 0.2713, 0.3726], ["O", "2i", 0.2221, 0.1883, 0.8696], ["O", "2i", 0.2253, 0.5192, 0.87], ["O", "2i", 0.2251, 0.8578, 0.8699], ["O", "2i", 0.2479, 0.6437, 0.1354], ["O", "2i", 0.2473, 0.9778, 0.1354], ["O", "2i", 0.2555, 0.3109, 0.135], ["O", "2i", 0.3437, 0.2278, 0.6317], ["O", "2i", 0.3592, 0.5543, 0.6305], ["O", "2i", 0.3588, 0.9026, 0.6306]], "relaxed_in": "r²SCAN", "starting_structure": "a calculated one from the Materials Project"}, "values": {"magnetic_order": "ferromagnetic", "kind_of_order_is_decided_in_this_method": false, "net_moment_μB_per_formula_unit": 2.3, "magnetisation_T": 0.057, "site_moments_μB": {"Nb1": 0.08, "Nb2": 0.07, "Nb3": 0.17, "Nb4": -0.05, "Nb5": 0.09, "Nb6": 0.07}, "spin_polarisation_at_fermi_level_percent": -27, "list_of_orders": [{"order": "parallel spins", "energy_meV_per_magnetic_atom": 0}, {"order": "spins opposed in none of the Nb3–Nb3 pairs at 5.08 Å, all at 6.29 Å and all at 6.84 Å", "energy_meV_per_magnetic_atom": 0.2}, {"order": "spins opposed in all of the Nb3–Nb3 pairs at 5.08 Å, all at 6.29 Å and none at 6.84 Å", "energy_meV_per_magnetic_atom": 1.0}, {"order": "spins opposed in all of the Nb3–Nb3 pairs at 5.08 Å, none at 6.29 Å and all at 6.84 Å", "energy_meV_per_magnetic_atom": 2.3}]}, "ground_state": {"method": "r²SCAN", "program": "dft", "energy_above_hull_meV_per_atom": 75}, "notes_on_the_results": {"notes": ["By their coarse meshes of k-points, the list's energies can be several meV off.", "The polarisation is averaged over about 0.1 eV, and is negative since it favours the minority spin.", "The magnetic order is undecided, since the lowest states are too close to rank with confidence. One of them has opposed spins and no net moment, and the values are for another.", "This is the lowest state found from 15 collinear starts. The list's distances and energies, per magnetic atom, are from rougher runs with fewer k-points, on the structure relaxed from parallel spins. Most of the moment lies outside the spheres of the atoms that count as magnetic, so these energies aren't couplings between those atoms' spins. The list leaves out further states, from +8.6 up. The atoms that count as magnetic here are 1/3 of the Nb.", "The ground state's Fermi level lies about 1.4 eV below a gap of about 0.8 eV, with 5 holes between them for every 43 atoms."]}}